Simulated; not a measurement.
{"formula": "Y8GeAs3Se4", "space_group": "R-3m", "property": "electric field gradients and quadrupole couplings", "method": {"name": "r²SCAN", "program": "dft", "known_error": "In our tests on 74 crystals, 83 quadrupole couplings of various elements lay typically 10% from the measured ones, and within 25% four times in five, though small ones can be far off."}, "notes": ["The gradients are for atoms at rest. Vzz is the tensor's principal value of largest size. A coupling is the size of eQVzz/h, for the isotope's tabulated quadrupole moment Q (Stone, IAEA, INDC(NDS)-0833, 2021). A site's number counts its element's sites in the structure's order."], "caution": "Some of these results are doubtful; see the notes after them.", "values": {"sites": {"Y1": {"Vzz_1e21_V_per_m2": 0.46, "asymmetry": 0.0}, "Y2": {"Vzz_1e21_V_per_m2": -1.59, "asymmetry": 0.29}, "Ge": {"Vzz_1e21_V_per_m2": 0.69, "asymmetry": 0.0, "isotope": "73Ge", "quadrupole_coupling_size_MHz": 3.25, "highest_NQR_line_MHz": 0.542}, "As": {"Vzz_1e21_V_per_m2": 1.34, "asymmetry": 0.58, "Vzz_axis": "along c", "isotope": "75As", "quadrupole_coupling_size_MHz": 10.1, "highest_NQR_line_MHz": 5.31}, "Se1": {"Vzz_1e21_V_per_m2": -1.19, "asymmetry": 0.0}, "Se2": {"Vzz_1e21_V_per_m2": -1.72, "asymmetry": 0.25}}}, "structure": {"cell": {"a": 8.211, "c": 20.162}, "sites": [["Y", "6c", 0, 0, 0.2542], ["Y", "18h", 0.1652, 0.8348, 0.0789], ["Ge", "3a", 0, 0, 0], ["As", "9e", 0.5, 0, 0], ["Se", "3b", 0, 0, 0.5], ["Se", "9d", 0.5, 0, 0.5]], "relaxed_in": "r²SCAN", "starting_structure": "a calculated one from the Alexandria database"}, "ground_state": {"method": "r²SCAN", "program": "dft", "energy_above_hull_meV_per_atom": 0, "magnetic_order": "none"}, "notes_on_the_results": {"notes": ["At As, a coarser mesh of k-points changes the gradient by 7%.", "By Löwdin's projections, As's p orbital along the axis of Vzz holds 1.37 electrons, and the two across it 1.36 each on average. These counts move charge from anions to cations, so they compare only between sites with like neighbours, and to about 0.03 electron. In our tests an imbalance of under 0.2 electron followed the gradient poorly.", "At Y1, Y2, Ge, Se1 and Se2, a coarser mesh of k-points may change the gradient by up to a quarter, or by 0.04 × 10²¹ V/m² where it is small."]}, "run_times": {"this_property": ["r²SCAN single point with electric field gradients, 2 runs (16 atoms): 11 s (6×6×6 k-mesh) and 21 s (8×8×8 k-mesh) on 16 vCPUs (AMD EPYC).", "r²SCAN single point (16 atoms, 8×8×8 k-mesh): 27 s on 16 vCPUs (AMD EPYC).", "Together these used 16 vCPU-minutes."]}}